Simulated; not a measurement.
{"formula": "Bi2Ge3Te6", "space_group": "R-3m", "property": "spin–orbit splittings at the band edges", "method": {"name": "r²SCAN with spin–orbit coupling", "program": "dft", "known_error": "In our tests on 11 semiconductors with no atom heavier than tellurium, r²SCAN's split-off energies were typically 5% under the measured ones (in Carrier and Wei, arXiv:cond-mat/0403409), while its gaps are usually too narrow, and its spin splittings have had only one test against measurement (Sakano et al., arXiv:1205.3005)."}, "notes": ["The bands, and so the gap, were made self-consistent with spin–orbit coupling, with no atom moved.", "The crystal has an inversion, which with time reversal keeps every level twofold, so no band's spins are split.", "Coordinates of k are in the reciprocal axes of the conventional cell.", "The remaining notes are on the crystal's structure and ground state.", "The ground state's two gaps alone don't show whether spin–orbit coupling has inverted the bands.", "Without spin–orbit coupling, the gap in r²SCAN+rVV10 of a compound of Pb, Bi or Po can be far wider than the real one, as it is in PbTe and Bi₂Te₃.", "With spin–orbit coupling a gap in r²SCAN+rVV10 is usually too narrow, unless the bands are inverted, so it needn't be nearer the real one than the gap without."], "caution": "Some of these results are doubtful; see the notes after them.", "structure": {"cell": {"a": 4.282, "c": 62.696}, "sites": [["Bi", "6c", 0, 0, 0.4475], ["Ge", "3a", 0, 0, 0], ["Ge", "6c", 0, 0, 0.2795], ["Te", "6c", 0, 0, 0.0803], ["Te", "6c", 0, 0, 0.191], ["Te", "6c", 0, 0, 0.3602]], "relaxed_in": "r²SCAN+rVV10", "starting_structure": "a guess, made by putting other elements into another crystal's structure, and relaxing or resizing it with learned potentials"}, "values": {"r²SCAN_gap_without_the_coupling_eV": 0.67, "r²SCAN_gap_with_the_coupling_eV": 0.06, "valence_top_at": "zone-boundary point k = (0, 0, 1.5)", "conduction_bottom_at": "zone-boundary point k = (0, 0, 1.5)", "valence_spin_splitting_meV": 0, "valence_spin_splitting_coefficient_α_eV_Å": 0, "conduction_spin_splitting_meV": 0, "conduction_spin_splitting_coefficient_α_eV_Å": 0}, "measured": ["Measured: band gap 0.24 eV (0 K).", "Measured: band gap 0.24 eV (0 K, intrinsic conductivity against temperature)."], "ground_state": {"method": "r²SCAN+rVV10", "program": "dft", "energy_above_hull_meV_per_atom": 43, "magnetic_order": "none"}, "notes_on_the_results": {"notes": ["In so narrow a gap the coupling may have inverted the bands, which this calculation doesn't check.", "Without the coupling, the conduction edge at the zone-boundary point k = (0, 0, 1.5) has three levels within 218 meV. With it, the second pair of levels there lies 275 meV higher than the first, and the third 721 meV higher. The closest fit to one threefold level has a split-off energy of 462 meV. That doesn't count as a value, since the fit misses one of the levels by 143 meV.", "Without the coupling, the valence edge isn't a threefold level that lies clear of the other bands, so it gets no split-off energy."]}, "run_times": {"this_property": ["r²SCAN single point, 2 runs (11 atoms): 11 s (49 k-points) and 14 s (169 k-points) on 4 vCPUs (AMD EPYC).", "r²SCAN single point with band energies (11 atoms, 100 k-points, bands at 49 k-points): 7 s on 16 vCPUs (AMD EPYC).", "r²SCAN single point with band energies (11 atoms, 100 k-points, bands at 28 k-points): 21 s on 4 vCPUs (AMD EPYC).", "r²SCAN+SOC single point with band energies (11 atoms, 49 k-points, with a search for the band edges over many further k-points): 25 s on 16 vCPUs (AMD EPYC).", "Together these used 12 vCPU-minutes."]}}